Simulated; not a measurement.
{"formula": "BaSi2O5", "space_group": "C2/c", "property": "point defect", "of": {"defect": "Ba vacancy", "site": ["Ba", "8f", 0.1638, 0.4523, 0.4362]}, "method": {"name": "r²SCAN supercell at one k-point, searched from several starting structures in PBEsol, corrected for its size, and set against HSE06's band edges", "program": "VASP 6.6.1, with our DFT code for the band edges and the permittivity, and pydefect 0.10.1 for the correction", "known_error": "This sort of defect wasn't checked systematically, but donors' levels deeper than 0.1 eV were 0.4 eV from measured ones on average, and anion vacancies' 0.6 eV, and localised holes were up to 0.8 eV too deep; formation energies were 0.5 eV off for Schottky and Frenkel pairs, nearly all in halides, and a like calculation of neutral oxygen vacancies was 0.8 eV off."}, "notes": ["The remaining notes are on the crystal's structure and ground state.", "The gap in r²SCAN is typically 20 to 30% too narrow, by our tests."], "caution": "Some of these results are doubtful; see the notes after them.", "values": {"host_band_gap_eV": 6.57, "stable_charges": [0, -1, -2], "further_charges_may_be_stable": true, "transition_levels": [{"charges": "0/-1", "above_valence_band_eV": null, "below_conduction_band_eV": null}, {"charges": "-1/-2", "above_valence_band_eV": 2.49, "below_conduction_band_eV": 4.08, "kind": "hole localised at the defect"}], "formation_energy_with_fermi_level_at_valence_band_top_eV": {"0": null, "-1": 5.71, "-2": 8.2}, "formation_energy_with_fermi_level_in_mid_gap_eV": 1.63, "growth_for_these_energies": {"favours_the_defect": "most", "chemical_potentials_from_elements_at_0_K_eV": {"Ba": -6.13}, "in_equilibrium_with": ["O₂ gas at 1000 K and 1 bar", "solid SiO₂ from the Materials Project"]}, "opposite_growth": {"chemical_potentials_from_elements_at_0_K_eV": {"Ba": -2.59}, "in_equilibrium_with": ["elemental Si", "solid Ba₂Si₃O₈ from the Materials Project"], "adds_to_formation_energy_eV": 3.54}, "unpaired_electrons": {"-1": 1, "-2": 0}, "capture_of_a_carrier": {"charge_before": -1, "captures": "electron", "zero_phonon_line_eV": 4.08, "relaxation_energy_eV": 1.47, "mean_phonon_energy_meV": 83, "huang_rhys_factor": null, "classical_barrier_to_nonradiative_capture_eV": 1.16, "emission_peak_if_radiative_eV": 2.61, "emission_width_at_300_K_eV": 0.86}}, "structure": {"cell": {"a": 23.231, "b": 4.657, "c": 13.655, "beta": 97.53}, "sites": [["Ba", "4a", 0, 0, 0], ["Ba", "8f", 0.1638, 0.4523, 0.4362], ["Si", "8f", 0.0664, 0.1069, 0.7711], ["Si", "8f", 0.1022, 0.4116, 0.1504], ["Si", "8f", 0.237, 0.3758, 0.1795], ["O", "4e", 0, 0.77, 0.25], ["O", "8f", 0.0705, 0.4665, 0.5498], ["O", "8f", 0.0693, 0.1217, 0.1807], ["O", "8f", 0.0864, 0.0064, 0.3789], ["O", "8f", 0.1077, 0.3792, 0.7476], ["O", "8f", 0.1687, 0.322, 0.1355], ["O", "8f", 0.2297, 0.0072, 0.9061], ["O", "8f", 0.2369, 0.4354, 0.7806]], "relaxed_in": "r²SCAN", "starting_structure": "a measured one from the Crystallography Open Database"}, "ground_state": {"method": "r²SCAN", "program": "our DFT code", "energy_above_hull_meV_per_atom": 0, "magnetic_order": "none"}, "notes_on_the_results": {"notes": ["Charges from +2 to −2 were calculated, in a supercell of 96 atoms whose images lie 9.3 Å apart. There, at one mean-value k-point, away from Γ, VASP relaxed 61 defect structures with PBEsol, and then, with r²SCAN, the best at each charge that the defect held. A relaxation stops, often at its first step in the second functional, once it is predicted to gain under 4 meV more in the first or 8 meV in the second, and that gain is counted. One that runs out of steps may have up to 50 meV left. The size correction (after Kumagai and Oba) uses a static permittivity of 6.7 to 9.2 by axis. Of two sites it is on the one that is lowest at a charge of −2, by 0.54 eV in PBEsol. Its other charges were started only there, and on another site its levels may differ.", "Aligned by the mean electrostatic potential, HSE06's valence-band top lies 0.81 eV below r²SCAN's, and its conduction-band bottom 0.31 eV above r²SCAN's, whose gap is 5.45 eV with the supercell's settings. Unless it is said below, a deep level stays put while those edges move, so its depth changes by that edge's shift.", "The level (0/−1) isn't given: a further hole may well be held like the one before it, but this method can't show how deeply. At the level (−1/−2) the hole is localised on a single O (one with 2 Ba and 1 Si neighbours). Its energy is taken from the orbital that it empties, in the distorted cell with that orbital filled, since r²SCAN would spread it out, and moves with the valence-band top from r²SCAN to HSE06. It isn't known whether the defect can turn positive.", "At a charge of −2, its 9 nearest O (at first 2.69 to 3.18 Å away) move by up to 0.5 Å outwards and 0.2 Å inwards. At a charge of −1 the defect has the localised hole. 88% of its orbital is on one O. The O's bond to Si, of 1.57 Å, lengthens by 0.09 Å, and its 2 bonds to Ba, of 2.79 to 2.86 Å, lengthen by between 0.28 and 0.34 Å. The O moves 0.21 Å relative to those neighbours.", "At a charge of −1 the defect can capture an electron from the conduction-band bottom, which frees 4.08 eV. The atoms then move, by 4.7 amu^½ Å in mass-weighted distance, and give 1.47 eV to phonons, so the emission peaks at 2.61 eV. Of that relaxation, 0.40 eV is the correction for the cell's size, mostly for the ions' polarisation beyond it. The motion and its forces are only those within the cell. By the forces that set off that motion, the phonons' mean energy is 83 meV, and so the Huang–Rhys factor is 18. That makes the band 0.82 eV wide at half its height in the cold, and 0.86 eV at 300 K. The two states' parabolas cross 1.2 eV up, which is the classical barrier to capture without light. Any error in HSE06's gap passes into these energies. Stiff modes rule the phonons' mean energy, and far softer ones the atoms' motion, so that Huang–Rhys factor can't be trusted. In our tests in GaN, this method's emission peaks were 0.15 to 0.9 eV too low.", "At a charge of +2 and 0 at least one starting structure didn't settle, or rearranged the whole cell, and is left out. At a charge of 0 or above, the vacancy's holes can bond the anions around it in many ways. So further starting structures brought those anions together, or moved one towards the empty site. The most promising new structures, if any, were also relaxed in r²SCAN, and count where it finds them clearly lower. A still lower one isn't ruled out.", "These further numbers aren't settled. States at a charge of +1 and 0 aren't counted, since this method can't put a further, loosely held hole on the same footing as the trapped first one. If they are counted, then by r²SCAN's own states, at +2, +1, 0, −1 and −2, without the trapped one, (+1/0) lies 0.70 eV above the valence-band top, and (0/−1) lies 1.10 eV above the valence-band top.", "By this method a hole also traps itself in the perfect crystal, by 1.19 eV, so no more than the rest of its depth binds it to the defect.", "These numbers aren't settled, and are only for information. With the Fermi level at the valence-band top, the formation energy came out at 5.46 eV or less at a charge of 0. A bound isn't a run's energy, but that of the next charge with a weakly bound carrier added.", "O₂ is taken as no richer than at 1000 K and 1 bar, and all else is at 0 K. With the Fermi level less than 2.47 eV below the conduction-band bottom its energy is below zero, so it would form until it had pushed the Fermi level back.", "HSE06 often makes so wide a gap too narrow, by a few tenths of an eV or, in the widest, by over 2 eV, so levels may lie further from one edge or both than is given, and one just inside the true gap may be missed. The edges' error also passes into the formation energies of charged states, and of those with a shallow or localised carrier.", "Another form of this crystal is 5 meV per atom lower, so this one may be unstable to a distortion that this supercell can't hold."]}, "run_times": {"this_property": ["Our DFT code, r²SCAN single point (48 atoms, 15 k-points): 13 s on 16 vCPUs (AMD EPYC).", "Our DFT code, HSE06 single point (48 atoms, 10 k-points): 2.6 min on 32 vCPUs (AMD EPYC).", "Our DFT code, r²SCAN single point with band energies (48 atoms, 48 k-points, bands at 4 k-points): 21 s on 16 vCPUs (AMD EPYC).", "Our DFT code, r²SCAN DFPT Γ-point phonons, permittivity and Born charges with their ground state (48 atoms, 15 k-points, further k-points of its own for the field's response): 2.3 min on 16 vCPUs (AMD EPYC).", "pydefect, finite-size charge corrections, 47 runs: 2 to 4 s each on 4 vCPUs, summing to 1.9 min.", "Its runs, timed or not, include those on the perfect crystal, and any on an element, but not those behind its hull of competing phases."]}}